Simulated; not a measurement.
{"formula": "ScTiIrO6", "space_group": "P-31c", "property": "refractive index and optical absorption", "method": {"name": "r²SCAN by independent particles, moved to HSE06's gap, without excitons, local fields, phonons or spin–orbit coupling", "program": "dft", "known_error": "Our tests don't cover a spectrum that fails its checks."}, "notes": ["The remaining notes are on the crystal's structure and ground state.", "The magnetic orders were compared without spin–orbit coupling, which is strong on Ir, and can change which is lowest.", "r²SCAN can choose the wrong magnetic order, or give one to a crystal that really has none."], "caution": "Some of these results are doubtful; see the notes after them.", "structure": {"cell": {"a": 5.027, "c": 9.184}, "sites": [["Sc", "2b", 0, 0, 0], ["Ti", "2c", "1/3", "2/3", 0.25], ["Ir", "2d", "2/3", "1/3", 0.25], ["O", "12i", 0.0004, 0.3446, 0.1343]], "relaxed_in": "r²SCAN", "starting_structure": "a calculated one from the Alexandria database"}, "values": {"refractive_index_at_589_nm": null, "onset_of_direct_absorption_at_1_per_μm_eV": null}, "ground_state": {"method": "r²SCAN", "program": "dft", "energy_above_hull_meV_per_atom": 74, "magnetic_order": "antiferromagnetic", "kind_of_order_is_decided_in_this_method": false}, "notes_on_the_results": {"notes": ["The unshifted direct gap is under 0.15 eV. The dipoles grow as one over that gap, and a shift doesn't shrink them, so the absorption near the edge can be far too high. So none of the figures in these notes is given as a value.", "Optical spectrum by independent particles, in the DFT code with r²SCAN, without excitons, local fields, phonons or spin–orbit coupling. Every transition is moved up by 1.12 eV, which makes the least direct gap 1.20 eV, as in HSE06. The band gap in HSE06 is 1.13 eV, and without phonons nothing is absorbed between the two.", "The transition across r²SCAN's least direct gap, at A, is weak: its Kane energy 2|p|²/m is 0.16 eV, as a mean over polarisations (0.23 across c and 0.00 along c). That is summed over the 2 transitions within about 0.03 eV of the lowest. The first one at that point whose mean Kane energy is 1 eV or more lies 2.10 eV higher. But absorption is strong just above that gap, from transitions at other k-points, so this one doesn't describe the edge, which is given no Kane energy.", "Averaged over polarisations, absorption reaches 1 per μm (10⁴ cm⁻¹) at 1.20 eV, which is 0.08 eV above the band gap of 1.13 eV, and 10 per μm at 1.22 eV. At 589 nm (2.10 eV) it is 68 per μm.", "The polarisations' onsets lie close together: their spread, from where one reaches 1 per μm to where all do, is 0.05 eV.", "Up to 8 eV, the mean ε₂, smoothed by 0.1 eV, has 5 peaks, of which the lowest in energy and the most prominent are 53 at 1.4 eV, 7.8 at 2.0 eV, 5.5 at 4.2 eV and 5.3 at 6.0 eV.", "With the ions held, the mean permittivity is 15.42 in the static limit, for a long-wave index of 3.93 and a birefringence of 1.763. At 589 nm the mean refractive index is 1.18 (0.90 across c and 1.63 along c), with a birefringence of 0.731. That photon's energy lies above the direct gap, so the index there is the real part of a complex one, and can change fast with the wavelength. The mean index rises by 0.2019 from 656 to 486 nm, for an Abbe number of 0.5, which doesn't count, since the crystal absorbs at or near those wavelengths.", "Sunlight (AM1.5G) offers 43.4 mA/cm² above the band gap of 1.13 eV, of which a film 500 nm thick on a mirror, with no reflection at its front, absorbs 38.5 by direct transitions. With only the radiative loss of a perfect absorber with that gap, the film's efficiency would be 29.5%.", "The shift exceeds the gap that it corrects, so the strength of the absorption near the edge is uncertain. In a magnet one shift for all transitions is crude, and those within an ion's own shell, which colour many such crystals, are missing. If p, d or f levels of Ir form a band edge, spin–orbit coupling mixes them, which can brighten a weak or forbidden transition, though not one that parity forbids.", "HSE06 can hold up moments and open a false gap in a compound of a 4d or 5d metal that is really a metal, as many ruthenates and molybdates are.", "The remaining notes are on the crystal's structure and ground state.", "The magnetic order is undecided, since the lowest states are too close to rank with confidence.", "The Ir ions lie on a symmetry axis and, by a rough count from the net moment, may have their d level partly filled, and no run started from a Jahn–Teller distortion that alternates from ion to ion. So r²SCAN could have missed a gap that needs such a distortion, or an order of the orbitals or charges.", "Without a U, the gap in r²SCAN of a compound with moments on an open d shell can be several times too narrow.", "By the formula's charges, its Ir has four 5d electrons, and in an octahedron spin–orbit coupling usually leaves such an ion with no moment (J = 0). So the real crystal may well have no moments on Ir, and no order of them. In our tests K₂OsBr₆ and Ba₂YIrO₆ kept their moments even with the coupling, though both are really non-magnetic (Warzanowski et al., doi:10.1103/PhysRevB.108.125120, 2023; and Hammerath et al., arXiv:1707.06027, 2017)."]}, "run_times": {"this_property": ["HSE06 single point with band energies (18 atoms, 48 k-points, bands at 7 k-points, spin-polarised): 3.5 min on 16 vCPUs (AMD EPYC).", "PBEsol+U single point, 6 runs (18 atoms, 18 k-points, spin-polarised): 13 to 87 s each on 4 vCPUs (AMD EPYC), summing to 5.1 min.", "PBEsol+U search for the lowest filling of the orbitals (18 atoms, 18 k-points, spin-polarised, light settings): 2.3 min on 4 vCPUs (AMD EPYC).", "PBEsol+U single point (18 atoms, 18 k-points, spin-polarised): 16 s on 4 vCPUs (AMD EPYC).", "HSE06 single point with band energies (18 atoms, 48 k-points, bands at 7 k-points, spin-polarised): 4.1 min on 16 vCPUs (AMD EPYC).", "r²SCAN single point with independent-particle optics (18 atoms, 600 k-points, 154 bands, k·p interpolation between the k-points, spin-polarised): 90 s on 16 vCPUs (AMD EPYC).", "r²SCAN single point with independent-particle optics (18 atoms, 600 k-points, 1 k-point for the optics, 51 empty bands, spin-polarised): 63 s on 16 vCPUs (AMD EPYC).", "Together these used 3.2 vCPU-hours."]}}